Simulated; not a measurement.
{"formula": "TmMn6Ge6", "space_group": "P6/mmm", "property": "electric field gradients and quadrupole couplings", "method": {"name": "r²SCAN", "program": "our DFT code", "known_error": "In our tests on 74 crystals, none a known magnet or with a U, 83 quadrupole couplings lay typically 10% from the measured ones, but small ones can be far off, and in four salts with nearly degenerate d orbitals Fe's Mössbauer splittings were mostly 1.6 to 3 times too large."}, "notes": ["The gradients are for atoms at rest. Vzz is the tensor's principal value of largest size. A coupling is the size of eQVzz/h, for the isotope's tabulated quadrupole moment Q (Stone, IAEA, INDC(NDS)-0833, 2021). A site's number counts its element's sites in the structure's order.", "The gradients are those of the magnetic state, whose order, uneven filling of the orbitals or slight distortion can give a site a gradient or an asymmetry that the structure's symmetry forbids. Where it makes a site's atoms differ, the largest is given. An NQR line leaves out the hyperfine field of that order, which would split it.", "In our tests on five metals of lanthanides with 4f in the core, each relaxed in both codes, our DFT code's and VASP's gradients at atoms other than the lanthanide and Pt differed by up to a quarter, and small ones and their asymmetries by more.", "Any hyperfine field from the 4f moments of Tm is left out.", "The remaining notes are on the crystal's structure and ground state.", "Tm is calculated as trivalent, with its 4f electrons held in the core, so their moment and levels are left out. Its PAW file is pslibrary's, regenerated with an added f projector that was set by agreement with VASP.", "r²SCAN can give a metal moments that are too large, or that the real one lacks, and can choose the wrong order."], "caution": "Some of these results are doubtful; see the notes after them.", "values": {"sites": {"Tm": {"Vzz_1e21_V_per_m2": null}, "Mn": {"Vzz_1e21_V_per_m2": -4.4, "asymmetry": 0.71, "Vzz_axis": "at right angles to c", "isotope": "55Mn", "quadrupole_coupling_size_MHz": 35.1, "highest_NQR_line_MHz": 9.74}, "Ge1": {"Vzz_1e21_V_per_m2": -9.71, "asymmetry": 0.0, "isotope": "73Ge", "quadrupole_coupling_size_MHz": 46.0, "highest_NQR_line_MHz": 7.67}, "Ge2": {"Vzz_1e21_V_per_m2": -17.3, "asymmetry": 0.0, "isotope": "73Ge", "quadrupole_coupling_size_MHz": 81.8, "highest_NQR_line_MHz": 13.6}, "Ge3": {"Vzz_1e21_V_per_m2": -4.64, "asymmetry": 0.0, "isotope": "73Ge", "quadrupole_coupling_size_MHz": 22.0, "highest_NQR_line_MHz": 3.66}}}, "structure": {"cell": {"a": 5.162, "c": 8.12}, "sites": [["Tm", "1a", 0, 0, 0], ["Mn", "6i", 0.5, 0, 0.2509], ["Ge", "2c", "1/3", "2/3", 0], ["Ge", "2d", "1/3", "2/3", 0.5], ["Ge", "2e", 0, 0, 0.3433]], "relaxed_in": "r²SCAN", "starting_structure": "a measured one from the Crystallography Open Database"}, "ground_state": {"method": "r²SCAN", "program": "our DFT code", "energy_above_hull_meV_per_atom": 11, "magnetic_order_without_4f_moments": "antiferromagnetic"}, "notes_on_the_results": {"notes": ["In 10²¹ V/m², Vzz comes out as −2.92 (asymmetry 0.00) at Tm. That isn't given as a value, since the 4f electrons are frozen as a round shell, which leaves out their own gradient.", "By Löwdin's projections, Mn's d orbitals hold 5.89 electrons, and dxy + dx²−y² − (dxz + dyz)/2 − dz² is −0.08, with z along the axis of Vzz. These counts move charge from anions to cations, so they compare only between sites with like neighbours, and to about 0.03 electron. A positive imbalance makes Vzz more positive, but uneven p orbitals, which aren't counted, often outweigh it.", "At Ge1, Ge2 and Ge3, a coarser mesh of k-points may change the gradient by up to a quarter, or by 0.04 × 10²¹ V/m² where it is small."]}, "run_times": {"this_property": ["Our DFT code, r²SCAN single point with electric field gradients, 2 runs (26 atoms, spin-polarised): 21 s (192 k-points) and 35 s (400 k-points) on 16 vCPUs (AMD EPYC).", "Our DFT code, r²SCAN single point (26 atoms, 300 k-points, spin-polarised): 30 s on 16 vCPUs (AMD EPYC).", "Together these used 23 vCPU-minutes."]}}